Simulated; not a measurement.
{"formula": "CaLa", "space_group": "P-3m1", "property": "Bader charges", "method": {"name": "r²SCAN, with Bader's analysis of the density", "program": "our DFT code", "known_error": "In our tests on over 100 crystals, our DFT code's and VASP's mean charges of an element differed by 0.01 e in the median, and by about 0.3 e at most, in perchlorates, where our DFT code's match a calculation with all the electrons."}, "notes": ["A Bader charge is not an oxidation state: in a salt it's usually smaller, and in an alloy it also counts how the atoms share the space.", "Our own script averages the atoms' charges, and gives any maximum of the density on a bond between two like atoms of a non-metal or metalloid to those atoms.", "Electrons between the atoms, as in an electride, count as an atom's unless the density has a maximum there.", "The remaining notes are on the crystal's structure and ground state.", "r²SCAN can give a metal moments that are too large, or that the real one lacks, and can choose the wrong order."], "structure": {"cell": {"a": 3.865, "c": 12.723}, "sites": [["Ca", "2d", "1/3", "2/3", 0.129], ["La", "2d", "1/3", "2/3", 0.6173]], "relaxed_in": "r²SCAN", "starting_structure": "a calculated one from the Alexandria database"}, "values": {"mean_charges_e": {"Ca": 0.67, "La": -0.36}, "mean_basin_volumes_Å3": {"Ca": 29.2, "La": 47.4}, "electrons_outside_the_atoms_per_formula_unit": 0.31}, "ground_state": {"method": "r²SCAN", "program": "our DFT code", "energy_above_hull_meV_per_atom": 8, "magnetic_order": "ferromagnetic"}, "notes_on_the_results": {"notes": ["The density has maxima away from the nuclei, whose 0.31 electrons per formula unit belong to no atom.", "The basins leave out 7% of the cell, where the density is under 0.001 electrons per bohr³ or belongs to no atom."]}, "run_times": {"this_property": ["Our DFT code, r²SCAN single point with Bader charges, 2 runs (4 atoms, 1,734 k-points, spin-polarised): 42 s to 4.7 min each on 16 vCPUs."]}}